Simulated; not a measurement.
{"formula": "NbFeB3", "space_group": "Cmcm", "property": "relaxed structure and formation energy", "method": {"name": "r²SCAN", "program": "dft", "known_error": "On magnetic metals in our tests, it missed measured formation enthalpies by 0.08 eV per atom and volumes by 2% on average. Its competing phases and elements may have used any of our builds. Put on one zero, their energies agreed within 0.13 meV per atom in nine of ten, but about one magnetic run in fifty ended in another state."}, "notes": ["A learned potential took the relaxation's first steps, and DFT finished it. No distortion of lower symmetry was looked for, except any that an order of spins or orbitals brings, so the crystal may be unstable against one.", "The hull is built from a list of measured and predicted phases of these elements, in the same method. Most of those were relaxed by a learned potential and then loosely by DFT, which in a few left the potential's cell as it was.", "In our tests the cohesive energies of 22 transition metals missed by 0.4 eV per atom on average, and a compound carries its elements' errors in proportion.", "The states at the Fermi level are averaged over about 0.1 eV.", "A label such as B1 counts that element's sites, in the structure's order.", "The formation energy is relative to bcc Nb, ferromagnetic bcc Fe and α-rhombohedral B.", "Our list of phases has no other structure of this formula, so none was compared.", "r²SCAN puts the magnetic metals Cr, Fe and Co too low in energy beside many of their compounds, so one that has been made can seem unstable, most of all where that element is among its competing phases. In our tests, the formation energies of CoSb, Co₂P, Zr₂Co, HfCo₂, FeGe, FeSi and Cr₃Si lay about 0.1 to 0.2 eV per atom above measured ones, but those of Pt's alloys with Cr or Fe (CrPt₃, FePt, FePt₃ and Fe₃Pt) lay about as far below.", "r²SCAN can give a metal moments that are too large, or that the real one lacks, and can choose the wrong order."], "caution": "Some of these results are doubtful; see the notes after them.", "values": {"formation_energy_eV_per_atom": -0.545, "energy_above_hull_meV_per_atom": 24, "cohesive_energy_eV_per_atom": 6.48, "band_gap_eV": 0.0, "states_at_fermi_level_per_eV_per_atom": 0.3, "unenhanced_sommerfeld_coefficient_mJ_per_K2_per_mol_of_atoms": 0.71, "density_g_per_cm3": 6.82, "volume_Å3_per_atom": 8.82, "magnetic_order": "antiferromagnetic", "kind_of_order_is_decided_in_this_method": true, "net_moment_μB_per_formula_unit": 0.0, "dimensions_of_bonding": 3, "is_polar": false, "nearest_neighbours_Å": {"B–B": 1.77, "Fe–B": 2.08, "Nb–B": 2.39}, "neighbours": {"Nb": "12 B at 2.39 to 2.49 Å, 2 Fe at 2.77 Å and 6 Nb (2 at 3.03, 2 at 3.12 and 2 at 3.23 Å)", "Fe": "7 B (1 at 2.08, 2 at 2.12 and 4 at 2.26 Å), 4 Fe at 2.76 Å and 2 Nb at 2.77 Å", "B1": "3 B (2 at 1.79 and 1 at 1.84 Å), 2 Fe at 2.12 Å and 4 Nb at 2.41 Å", "B2": "3 B (2 at 1.77 and 1 at 1.84 Å) and 6 Nb (4 at 2.39 and 2 at 2.43 Å)", "B3": "2 B at 1.79 Å (116° apart), 5 Fe (1 at 2.08 and 4 at 2.26 Å) and 2 Nb at 2.49 Å"}, "lowest_mixture_of_other_formulas": [{"formula": "Nb5B12", "space_group": "R-3m", "share_of_atoms": 0.68, "formation_energy_eV_per_atom": -0.719, "structure_is_from": "our own calculations"}, {"formula": "Fe3B2", "space_group": "P4/mbm", "share_of_atoms": 0.2, "formation_energy_eV_per_atom": -0.254, "structure_is_from": "OQMD"}, {"formula": "Fe2B", "space_group": "I4/mcm", "share_of_atoms": 0.12, "formation_energy_eV_per_atom": -0.243, "structure_is_from": "the Materials Project"}], "energy_above_that_mixture_meV_per_atom": 24}, "structure": {"cell": {"a": 3.232, "b": 18.007, "c": 3.032}, "sites": [["Nb", "4c", 0, 0.0756, 0.25], ["Fe", "4c", 0, 0.7959, 0.25], ["B", "4c", 0, 0.3721, 0.25], ["B", "4c", 0, 0.4745, 0.25], ["B", "4c", 0, 0.6806, 0.25]], "relaxed_in": "r²SCAN", "before_relaxation": {"source": "a calculated one, made by putting other elements into a structure from the Materials Project or the Crystallography Open Database and relaxing it with the learned potential PET-OMat", "space_group": "Cmcm", "cell": {"a": 3.242, "b": 17.94, "c": 3.047}, "sites": [["Nb", "4c", 0, 0.0769, 0.25], ["Fe", "4c", 0, 0.7951, 0.25], ["B", "4c", 0, 0.3701, 0.25], ["B", "4c", 0, 0.4745, 0.25], ["B", "4c", 0, 0.682, 0.25]]}}, "notes_on_the_results": {"notes": ["The relaxed crystal is itself among the listed phases, one from OQMD.", "A non-collinear magnetic order, of which none was calculated, is likely to be lower.", "In its magnetic order, a distortion shifts atoms by up to 0.02 Å, which is averaged out in the structure that is given."]}, "run_times": {"relaxation_and_ground_state": ["r²SCAN single point, 14 runs: from 6 s (10 atoms, 528 k-points, light settings) to 1.9 min (40 atoms, 156 k-points, spin-polarised, light settings) on 4 vCPUs, summing to 7.5 min.", "r²SCAN single point, 7 runs (spin-polarised): from 9 s (20 atoms, 240 k-points, light settings) to 60 s (20 atoms, 480 k-points) on 16 vCPUs, summing to 2.4 min.", "r²SCAN single point, 2 runs (20 atoms, spin-polarised, light settings): 3 s (288 k-points) and 3 s (240 k-points) on one H100 GPU.", "r²SCAN relaxation, 3 runs (10 atoms): from 20 s (384 k-points, spin-polarised, 7 steps) to 48 s (480 k-points, spin-polarised, 8 steps) on 4 vCPUs, summing to 95 s.", "r²SCAN relaxation (20 atoms, 216 k-points, spin-polarised, 7 steps): 4 s on one H100 GPU.", "r²SCAN relaxation (20 atoms, 216 k-points, spin-polarised, 6 steps): 62 s on 16 vCPUs (Intel Xeon).", "r²SCAN single point with band energies (20 atoms, 480 k-points, bands at 316 k-points, spin-polarised): 32 s on 16 vCPUs (Intel Xeon).", "Together these used 1.7 vCPU-hours and 11 s of an H100."]}}